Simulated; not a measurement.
{"formula": "K3Th2NpN6", "space_group": "C2/m", "property": "Mössbauer parameters", "of": {"nucleus": "237Np"}, "method": {"name": "r²SCAN", "program": "dft", "known_error": "In our tests its isomer shifts missed 6 measured ones by 6 mm/s on average, of a range of 92."}, "notes": ["The parameters are for atoms at rest. They are calculated with harder PAW data than usual. Velocities are for the γ ray of 59.54 keV. The coupling is eQVzz, for the ground level's tabulated quadrupole moment Q of +3886 mb (Stone, IAEA, INDC(NDS)-0833, 2021).", "The isomer shift is against NpAl₂, from the density at the nucleus by a straight line that is fitted to the measured shifts of 6 sites. So few sites, of which only one is in a metal, make the known error itself unsure. The one of Np(VI) was missed by 16 mm/s when it was left out of the fit. We haven't compared this nucleus's calculated couplings with measured ones.", "Spin–orbit coupling is left out, which can move the gradients at and beside Th and Np. In our tests it moved some heavy elements' by next to nothing, and Bi's in Bi₂Se₃ by over half.", "The line was fitted to shifts from −57 to +35 mm/s, so one outside that range may be further off.", "The remaining notes are on the crystal's structure and ground state.", "With spin–orbit coupling a gap in r²SCAN is usually too narrow, so it needn't be nearer the real one than the gap without."], "values": {"sites": {"Np": {"isomer_shift_mm_per_s": -62, "quadrupole_coupling_mm_per_s": 130.94, "Vzz_1e21_V_per_m2": 66.9, "asymmetry": 0.01, "Vzz_axis": "at 61° to its shortest bond (to N)"}}}, "structure": {"cell": {"a": 6.278, "b": 10.882, "c": 6.748, "beta": 107.99}, "sites": [["K", "2a", 0, 0, 0], ["K", "4g", 0, 0.3393, 0], ["Th", "4h", 0, 0.1668, 0.5], ["Np", "2d", 0, 0.5, 0.5], ["N", "4i", 0.255, 0, 0.6641], ["N", "8j", 0.2041, 0.3505, 0.6652]], "relaxed_in": "r²SCAN", "starting_structure": "a calculated one from the Alexandria database"}, "ground_state": {"method": "r²SCAN", "program": "dft", "energy_above_hull_meV_per_atom": 38, "magnetic_order": "none"}, "notes_on_the_results": {"notes": ["The remaining notes are on the crystal's structure and ground state.", "At its size, the gap in r²SCAN is typically 20 to 40% too narrow, by our tests, and can be under half the real one."]}, "run_times": {"this_property": ["r²SCAN single point with electric field gradients (12 atoms, 180 k-points, 800 eV cutoff): 75 s on 4 vCPUs (Intel Xeon)."]}}